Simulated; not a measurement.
{"formula": "Ge4Te2SeS", "space_group": "Fmm2", "property": "optical response and colour of a metal", "method": {"name": "r²SCAN+rVV10", "program": "dft", "known_error": "In our tests on 21 metals, its reflectance near 633 nm missed the measured one by 4 percentage points in the median, but by 19 to 28 in copper, TiN and AuAl₂, and in an earlier test by 38 in VN."}, "notes": ["The spectrum is that of independent particles, without local fields or spin–orbit coupling. The free electrons' damping isn't calculated, but taken as 0.1 eV. The transitions between bands are smeared by 0.1 eV, and their lifetimes, which would smooth peaks and dips, are left out.", "A reflectance is a flat surface's at normal incidence, and the colour is that of its mirror reflection in daylight. They and ε are means over polarisations. The film is free-standing and has that mean ε, and the sunlight is AM1.5G. The sphere is far smaller than the wavelength, and a value for a range is a mean over photon energy."], "caution": "Some of these results are doubtful; see the notes after them.", "structure": {"cell": {"a": 7.957, "b": 11.563, "c": 8.591}, "sites": [["Ge", "8c", 0, 0.2458, 0], ["Ge", "8d", 0.237, 0, 0.2759], ["Te", "8b", 0.25, 0.25, 0.2221], ["Se", "4a", 0, 0, 0.975], ["S", "4a", 0, 0, 0.4553]], "relaxed_in": "r²SCAN+rVV10", "starting_structure": "a calculated one from the Alexandria database"}, "values": {"unscreened_plasma_energy_of_free_electrons_eV": null, "polarisation_of_plasmon_and_onset": "none, as they are those of the mean ε", "lowest_plasmon_eV": null, "interband_onset_eV": null, "reflectance_percent": {"450 nm": 65, "550 nm": 64, "633 nm": 65, "650 nm": 65}, "permittivity_at_633_nm": {"ε1": 1.4, "ε2": 43}, "interband_ε2": {"0.5 eV": 3.8, "0.75 eV": 7.8, "1 eV": 18, "1.25 eV": 38, "1.5 eV": 54, "2 eV": 41, "3 eV": 18, "5 eV": 5.7}, "colour_CIELAB": {"L*": 84, "a*": 1, "b*": 0, "C*": 1}, "sunlight_absorbed_by_an_opaque_piece_percent": 38, "daylight_through_a_10_nm_film_percent": 11, "width_of_hyperbolic_range_eV": 0.0, "absorption_of_a_small_sphere_in_water_um2_per_um3": {"400 to 700 nm": 9.2, "700 to 1350 nm": 1.6}, "mean_interband_ε2_from_800_to_2500_nm": 25}, "ground_state": {"method": "r²SCAN+rVV10", "program": "dft", "energy_above_hull_meV_per_atom": 100, "magnetic_order": "none"}, "notes_on_the_results": {"notes": ["In this method it is a semimetal, whose few free carriers depend on how the Fermi level is smeared. Their plasma energy comes out about 0.1 eV, which is too rough to count as a value, and the plasmon gets none either.", "Up to 8 eV, the mean ε₂ of the transitions between bands has a local peak of 54 at 1.5 eV. It is already over 1 at 0.3 eV, the lowest energy that is looked at, so no onset is given.", "At 633 nm, by axis, ε is 9.1 + 41i along a, −20 + 47i along b and 15 + 42i along c. Depending on the polarisation, it reflects 62% along a, 74% along b and 61% along c, a contrast of 12 points by the unrounded values.", "The absorption of a small sphere of it in water has no strong, clear peak between 0.5 and 5 eV, but rises to 100 μm² per μm³ by 5 eV. The sphere's plasmon needs ε₁ near −3.5 and a small ε₂.", "From 1.59 eV to 2.36 eV, ε₁ is negative for one polarisation and positive for another. But to count as hyperbolic it has to be larger in size than ε₂ in both, and no such range is 0.05 eV wide. Within that stretch it comes nearest at 1.94 eV, where ε is 9.7 + 41i along a, −19 + 49i along b and 16 + 42i along c.", "The remaining notes are on the crystal's structure and ground state.", "The ground state's bands, in r²SCAN+rVV10, touch or overlap only slightly, and that functional can close a real gap."]}, "run_times": {"this_property": ["r²SCAN+rVV10 single point with independent-particle optics (8 atoms, 189 k-points, 111 bands, k·p interpolation between the k-points): 60 s on 4 vCPUs (AMD EPYC)."]}}